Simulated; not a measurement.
{"formula": "Tl2H2Se", "space_group": "C2/m", "property": "spin–orbit splittings at the band edges", "method": {"name": "r²SCAN with spin–orbit coupling", "program": "dft", "known_error": "In our tests on 11 semiconductors with no atom heavier than tellurium, r²SCAN's split-off energies were typically 5% under the measured ones (in Carrier and Wei, arXiv:cond-mat/0403409), while its gaps are usually too narrow, and its spin splittings have had only one test against measurement (Sakano et al., arXiv:1205.3005)."}, "notes": ["The bands, and so the gap, were made self-consistent with spin–orbit coupling, with no atom moved.", "The crystal has an inversion, which with time reversal keeps every level twofold, so no band's spins are split.", "Coordinates of k are in the reciprocal axes of the conventional cell.", "The remaining notes are on the crystal's structure and ground state.", "Without spin–orbit coupling, a narrow gap in r²SCAN+rVV10 of a compound of Sb, Te, Hg or Tl can be too wide as well as too narrow.", "With spin–orbit coupling a gap in r²SCAN+rVV10 is usually too narrow, so it needn't be nearer the real one than the gap without."], "values": {"r²SCAN_gap_without_the_coupling_eV": 1.06, "r²SCAN_gap_with_the_coupling_eV": 0.89, "valence_top_at": "zone-boundary point k = (0, 0, 0.5)", "conduction_bottom_at": "zone-boundary point k = (1, 0, −0.5)", "valence_spin_splitting_meV": 0, "valence_spin_splitting_coefficient_α_eV_Å": 0, "conduction_spin_splitting_meV": 0, "conduction_spin_splitting_coefficient_α_eV_Å": 0}, "structure": {"cell": {"a": 7.239, "b": 4.181, "c": 9.579, "beta": 102.77}, "sites": [["Tl", "4i", 0.2768, 0, 0.8092], ["H", "4i", 0.4714, 0, 0.528], ["Se", "2a", 0, 0, 0]], "relaxed_in": "r²SCAN+rVV10", "starting_structure": "a calculated one from the Alexandria database"}, "ground_state": {"method": "r²SCAN+rVV10", "program": "dft", "energy_above_hull_meV_per_atom": 65, "magnetic_order": "none"}, "notes_on_the_results": {"notes": ["Without the coupling, the valence edge at the zone-boundary point k = (0, 0, 0.5) has three levels within 766 meV. With it, the second pair of levels there lies 686 meV lower than the first, and the third 1.03 eV lower. The closest fit to one threefold level has a split-off energy of 463 meV. That doesn't count as a value, since levels so far apart may be unrelated, and fit by chance.", "Without the coupling, the conduction edge isn't a threefold level that lies clear of the other bands, so it gets no split-off energy."]}, "run_times": {"this_property": ["r²SCAN single point, 2 runs (5 atoms): 9 s (72 k-points) and 10 s (288 k-points) on 4 vCPUs (Intel Xeon).", "r²SCAN single point with band energies, 2 runs (5 atoms, 72 k-points): 7 s (bands at 32 k-points) and 9 s (bands at 133 k-points) on 4 vCPUs (Intel Xeon).", "r²SCAN+SOC single point with band energies (5 atoms, 72 k-points, with a search for the band edges over many further k-points): 7 s on 16 vCPUs (Intel Xeon).", "Together these used 4.2 vCPU-minutes."]}}